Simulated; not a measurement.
{"formula": "Mg4CdS5", "space_group": "I-4m2", "property": "point defect", "of": {"defect": "Tb on Cd's site"}, "method": {"name": "r²SCAN supercell at one k-point, searched from several starting structures in PBEsol, corrected for its size, and set against HSE06's band edges, with the 4f electrons of Tb held in the core, as many as Tb³⁺ has", "program": "VASP 6.6.1, with our DFT code for the band edges and the permittivity, and pydefect 0.10.1 for the correction", "known_error": "This sort of defect wasn't checked systematically, but donors' levels deeper than 0.1 eV were 0.4 eV from measured ones on average, and anion vacancies' 0.6 eV; any level at which the 4f shell of Tb gains or loses an electron is missing, and so is any charge that needs one; formation energies were 0.5 eV off for Schottky and Frenkel pairs, nearly all in halides, and a like calculation of neutral oxygen vacancies was 0.8 eV off."}, "notes": ["Charges from +1 to −1 were calculated, in a supercell of 90 atoms whose images lie 12.1 Å apart. There, at one mean-value k-point, away from Γ, VASP relaxed nine defect structures with PBEsol, and then, with r²SCAN, the best at each charge that the defect held. A relaxation stops, often at its first step in the second functional, once it is predicted to gain under 4 meV more in the first or 8 meV in the second, and that gain is counted. One that runs out of steps may have up to 50 meV left. The size correction (after Kumagai and Oba) uses a static permittivity of 6.7 to 6.8 by axis.", "The 4f electrons of Tb are held in the core, so any band edge, level or trapping that they would bring is left out.", "The remaining notes are on the crystal's structure and ground state.", "The gap in r²SCAN is typically 20 to 30% too narrow, by our tests."], "caution": "Some of these results are doubtful; see the notes after them.", "values": {"host_band_gap_eV": 3.74, "stable_charges": [1, 0], "further_charges_may_be_stable": true, "transition_levels": [{"charges": "+1/0", "above_valence_band_eV": null, "below_conduction_band_eV": null}], "formation_energy_with_fermi_level_at_valence_band_top_eV": {"+1": -1.28, "0": null, "-1": 6.04}, "formation_energy_with_fermi_level_in_mid_gap_eV": 0.59, "growth_for_these_energies": {"favours_the_defect": "most", "chemical_potentials_from_elements_at_0_K_eV": {"Tb": -3.6, "Cd": 0.0}, "in_equilibrium_with": ["the phases into which the crystal would decompose, in its place", "elemental Cd", "solid CdS from the Materials Project", "solid Tb₂S₃ from the Materials Project"]}, "unpaired_electrons_outside_4f_shells": {"+1": 0, "0": 1}}, "structure": {"cell": {"a": 4.037, "c": 28.479}, "sites": [["Mg", "4e", 0, 0, 0.2009], ["Mg", "4e", 0, 0, 0.3974], ["Cd", "2a", 0, 0, 0], ["S", "2c", 0, 0.5, 0.25], ["S", "4f", 0, 0.5, 0.054], ["S", "4f", 0, 0.5, 0.6518]], "relaxed_in": "r²SCAN", "starting_structure": "a calculated one, made by putting other elements into a structure from the Materials Project or the Crystallography Open Database and relaxing it with the learned potential PET-OMat"}, "ground_state": {"method": "r²SCAN", "program": "our DFT code", "energy_above_hull_meV_per_atom": 27, "magnetic_order": "none"}, "notes_on_the_results": {"notes": ["Aligned by the mean electrostatic potential, HSE06's valence-band top lies 0.43 eV below r²SCAN's, and its conduction-band bottom 0.06 eV above r²SCAN's, whose gap is 3.25 eV with the supercell's settings. Unless it is said below, a deep level stays put while those edges move, so its depth changes by that edge's shift.", "It isn't known whether the defect can turn negative.", "At a charge of +1, it has 4 S at 2.61 Å, where Cd had 4 S at 2.54 Å. At a charge of 0 the defect has the localised electron. 28% of its orbital is on one Tb, with 26% on one Cd and 32% in all on three S, up to 4.7 Å away. The Tb's 4 bonds to S, of 2.61 Å, lengthen by between 0.00 and 0.12 Å. The Tb moves 0.28 Å relative to those neighbours. Of the atoms that hold it, one Cd and one Tb close from 4.10 to 3.33 Å.", "At a charge of −1 it or the atoms near it can rearrange, but the best such structure that was found misses being stable by 0.32 eV where it comes nearest: it has 4 S at 2.61 to 2.78 Å and 1 Cd at 3.00 Å, where Cd had 4 S at 2.54 Å, and one Cd atom has moved 1.1 Å towards the defect's site.", "These energies put the crystal 27 meV per atom above its competing phases of other formulas, which is within the functional's error, so it is taken as level with them, which narrows the chemical potentials' range or fixes them.", "The following capture's numbers are only for information, and aren't settled, since the energy of one of its two charges isn't. At a charge of 0 the defect can capture a hole from the valence-band top, which frees 3.26 eV. The atoms then move, by 7.7 amu^½ Å in mass-weighted distance, and give 1.15 eV to phonons, so the emission peaks at 2.11 eV. Of that relaxation, 0.15 eV is the correction for the cell's size, mostly for the ions' polarisation beyond it. The motion and its forces are only those within the cell. By the forces that set off that motion, the phonons' mean energy is 25 meV, and so the Huang–Rhys factor is 46. That makes the band 0.40 eV wide at half its height in the cold, and 0.60 eV at 300 K. The two states' parabolas cross 0.97 eV up, which is the classical barrier to capture without light. Any error in HSE06's gap passes into these energies.", "At a charge of 0 the electron is loosely trapped. In our tests such ones came out up to 1.1 eV deeper than in HSE06, so that charge's energy and levels aren't settled.", "These numbers aren't settled, and are only for information. With the Fermi level at the valence-band top, the formation energy came out at 1.98 eV at a charge of 0. A localised carrier's energy is from an orbital of the distorted cell without it, and moves with its band edge from r²SCAN to HSE06. Counted from the valence-band top, the runs put the level (+1/0) at 3.26 eV.", "With the Fermi level less than 1.28 eV above the valence-band top its energy is below zero, so it would form until it had pushed the Fermi level back.", "Only the nearest neighbours are listed, so longer bonds may be left out. HSE06 often makes so wide a gap too narrow, by a few tenths of an eV or, in the widest, by over 2 eV, so levels may lie further from one edge or both than is given, and one just inside the true gap may be missed. The edges' error also passes into the formation energies of charged states, and of those with a shallow or localised carrier.", "The remaining notes are on the crystal's structure and ground state.", "Another structure of this formula, one from Alexandria in space group P3m1, lies 6 meV per atom below the crystal."]}, "run_times": {"this_property": ["Our DFT code, r²SCAN single point (10 atoms, 49 k-points): 7 s on 4 vCPUs (AMD EPYC).", "Our DFT code, HSE06 single point (10 atoms, 25 k-points): 17 s on 16 vCPUs (AMD EPYC).", "Our DFT code, r²SCAN single point with band energies (10 atoms, 81 k-points, bands at 4 k-points): 8 s on 4 vCPUs (AMD EPYC).", "Our DFT code, r²SCAN DFPT Γ-point phonons, permittivity and Born charges with their ground state (10 atoms, 49 k-points, further k-points of its own for the field's response): 24 s on 16 vCPUs (AMD EPYC).", "pydefect, finite-size charge corrections, 12 runs: 2 to 5 s each on 4 vCPUs, summing to 35 s.", "Its runs, timed or not, include those on the perfect crystal, and any on an element, but not those behind its hull of competing phases."]}}